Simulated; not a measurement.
{"subject": "Segregation of O to the coincidence interface of Cu(111) with Ru(0001)", "series": ["Guests at the coincidence interface of Cu(111) with Ru(0001), in which the guest changes", "O at the interfaces of Cu (fcc), in which the other material or the faces that meet changes"], "method": "Plane-wave PAW r²SCAN, at a cutoff of 540 eV, with no spin–orbit coupling, zero-point energy or entropy. The periodic cell has 139 sites and one guest for every 0.72 nm² of the interface, 9.1 Å from its images. Its size is fixed, and its second interface, whose atoms are held, is 14.7 Å away across the Cu. The learned potential PET-MAD proposed forms at the interface from 68 starts. r²SCAN relaxed 6 of those forms, mostly the likeliest to be lowest. The perfect crystal, in a cell of 108 sites, was searched likewise. The starts had the guest both on sites and in holes, and an atom that it replaces goes to the perfect crystal. A guest beside a vacancy wasn't tried, and a large one may lie lower there. Nor was it tried on the sites of the Ru or inside that, where it may lie lower. Relaxations ran to 0.015 eV/Å, looser than the program's default, on 6 k-points with a Gaussian smearing of 0.25 eV. Each energy is a single point on 35 k-points, at a smearing of 0.15 eV, with a search for lower electronic states, extrapolated to no smearing. In those the program solves a few k-points and interpolates to the rest, which isn't its default, and the search's trials take a coarser mesh. The other cells' meshes are about as dense. The other methods are such single points on r²SCAN's lowest structures, scaled to their own volume of Cu: PBEsol (510 eV, lengths × 0.9964) and RPBE (510 eV, lengths × 1.0269). Neighbours are an element's atoms up to 1.25 times as far as its nearest. A segregation energy is a form's energy less that of the guest's lowest form in the perfect crystal, so a negative one means that the interface binds it. Whether the guest would dissolve or precipitate isn't tested.", "known_errors": "In our tests on 6 cases at interfaces, twice the area moved the lowest segregation energy by 0.04 eV on average (8% of the mean size, and at most 0.11 eV), and the change in the work of separation by 0.07 eV on average (8% of the mean size, and at most 0.18 eV). Harder searches on other potentials found a form over 0.05 eV lower, in the bulk or at the interface, in none of 20 random cases, and on the faces in 4 of 20. None of those tests had a compound wire or SiO2. ", "lab_check": "Too few measurements could be compared to pass or fail our segregation energies at interfaces. Against the only one, a loosely measured enthalpy at Al's interface with Al₂O₃, r²SCAN bound the guest too weakly, by 57% of the measured size.", "clean_interface": {"method": "r²SCAN", "surface_cells_of_wire_and_partner": [13, 12], "angle_between_their_shortest_lattice_vectors_deg": 16.1, "wire_strain_percent": 0, "partner_principal_strains_percent": [-2.7, -2.7], "wire_thickness_A": 14.7, "partner_thickness_A": 8.7, "wire_atoms_in_a_full_layer": 13, "wire_atoms_added_at_the_interface": 0, "wires_outer_layers": [{"atoms": 13, "spacing_from_the_partners_first_layer_A": 2.29}], "pairs_across_the_interface": {"Cu-Ru": {"shortest_A": 2.47, "within_3.34_A": {"pairs_per_nm2": 58.4, "mean_A": 2.85}}}, "work_of_separation_J_m2": 3.27, "work_of_parting_one_layer_within_the_wire_J_m2": 3.22, "found_by": "learned potentials' searches over translations and the number of the wire's atoms, with the lowest forms relaxed in r²SCAN. The orientation and termination were chosen, and the interface was kept sharp."}, "in_the_perfect_crystal": [{"form": "interstitial", "r²SCAN": {"nearest_site_of_the_clean_cell_A": 1.79, "guest_to_neighbours_A": {"Cu": [1.96, 1.96, 1.96, 1.96, 1.97, 1.97]}, "guest_Voronoi_volume_A3": 7.6, "largest_move_of_the_host_A": 0.18, "guest_Bader_charge_e": -1.17}}, {"form": "in place of Cu", "r²SCAN": {"site_without_the_guest": {"neighbours": "12 Cu at a mean 2.53 Å", "Voronoi_volume_A3": 11.4}, "guest_off_that_site_A": 0.98, "guest_to_neighbours_A": {"Cu": [2.0, 2.0, 2.0, 2.01]}, "guest_Voronoi_volume_A3": 10.8, "largest_move_of_the_host_A": 0.07, "guest_Bader_charge_e": -1.06, "above_the_lowest_eV": 0.28}}], "at_the_interface": [{"form": "interstitial, on the plane", "such_places_per_nm2": 4.17, "r²SCAN": {"nearest_site_of_the_clean_cell_A": 1.55, "guest_to_neighbours_A": {"Cu": [2.0, 2.07, 2.16], "Ru": [2.0, 2.02, 2.03]}, "guest_Voronoi_volume_A3": 8.9, "largest_move_of_the_host_A": 0.51, "guest_Bader_charge_e": -1.05, "segregation_energy_eV": -0.81}}, {"form": "in place of Cu, 0.2 Å from the plane (the roomiest site)", "such_places_per_nm2": 4.17, "r²SCAN": {"site_without_the_guest": {"neighbours": "9 Cu at a mean 2.52 Å and 1 Ru at a mean 2.47 Å", "Voronoi_volume_A3": 12.2}, "guest_off_that_site_A": 1.46, "guest_to_neighbours_A": {"Ru": [2.01, 2.02, 2.06], "Cu": [2.04, 2.13]}, "guest_Voronoi_volume_A3": 11.2, "largest_move_of_the_host_A": 0.25, "guest_Bader_charge_e": -1.0, "segregation_energy_eV": -0.76}}, {"form": "interstitial, 0.2 Å from the plane", "such_places_per_nm2": 1.39, "r²SCAN": {"nearest_site_of_the_clean_cell_A": 1.76, "guest_to_neighbours_A": {"Cu": [1.99, 2.0, 2.0], "Ru": [2.09, 2.09, 2.09]}, "guest_Voronoi_volume_A3": 8.9, "largest_move_of_the_host_A": 0.25, "guest_Bader_charge_e": -1.08, "segregation_energy_eV": -0.61}}, {"form": "in place of Cu, 0.3 Å from the plane", "such_places_per_nm2": 4.17, "r²SCAN": {"site_without_the_guest": {"neighbours": "9 Cu at a mean 2.53 Å and 3 Ru at a mean 2.80 Å", "Voronoi_volume_A3": 12.2}, "guest_off_that_site_A": 1.07, "guest_to_neighbours_A": {"Cu": [2.06, 2.1], "Ru": [2.06, 2.08, 2.13]}, "guest_Voronoi_volume_A3": 11.3, "largest_move_of_the_host_A": 0.34, "guest_Bader_charge_e": -1.01, "segregation_energy_eV": -0.49}}, {"form": "interstitial, 0.2 Å from the plane", "such_places_per_nm2": 4.17, "r²SCAN": {"nearest_site_of_the_clean_cell_A": 1.55, "guest_to_neighbours_A": {"Cu": [1.95, 1.96, 2.14], "Ru": [2.04, 2.1, 2.12]}, "guest_Voronoi_volume_A3": 8.9, "largest_move_of_the_host_A": 0.58, "guest_Bader_charge_e": -1.07, "segregation_energy_eV": -0.37}}, {"form": "interstitial, 2.1 Å from the plane", "such_places_per_nm2": 1.39, "r²SCAN": {"nearest_site_of_the_clean_cell_A": 1.76, "guest_to_neighbours_A": {"Cu": [1.97, 1.97, 1.97, 1.99, 1.99, 1.99]}, "guest_Voronoi_volume_A3": 7.8, "largest_move_of_the_host_A": 0.22, "guest_Bader_charge_e": -1.15, "segregation_energy_eV": -0.2}}], "lowest_form": {"segregation_energy_eV": {"r²SCAN": -0.81, "PBEsol": -0.91, "RPBE": -0.87}, "agreement": "The methods agree on the sign. In r²SCAN, PBEsol and RPBE the interface binds the guest. They span 0.10 eV, or 11% of the largest."}, "cohesion": {"method": "The cell is parted between its two materials by 13 Å of vacuum, with a dipole correction, and relaxed. The change in the work of separation is the guest's energy on the faces less that in its lowest form at the interface (Rice and Wang's measure), so a positive one strengthens it and a negative one embrittles it. This is ideal brittle parting, with no plasticity, and it matters only as far as the guest gathers there. r²SCAN relaxed 4 of the potential's forms on the faces. The two materials stay joined at the cell's second interface.", "lab_check": "This sort missed its lab check, of the sign of a guest's effect on adhesion. With the guest in the lowest form that counted on either face, r²SCAN (in some cases r²SCAN+rVV10) had the right sign in 12 of 13 cases where it lowers a measured adhesion, and in 6 of 11 where it raises one (3 of 11 before we found values on oxides' faces unsound, and stopped counting them). With the guest kept on the wire's face those were 9 of 13 and 9 of 11. Most of the measurements are loose, and a bare face can be far more reactive than a real one.", "doubts": ["Some of these results are doubtful; see the notes after them."], "with_the_guest_on_the_face_of_the_wire": {"form": "added, 1.1 Å beyond the outermost plane of the face of Cu", "r²SCAN": {"guest_to_neighbours_A": {"Cu": [1.87, 1.87, 1.87]}, "largest_move_of_the_host_A": 0.14, "guest_Bader_charge_e": -1.01, "change_in_work_function_eV": 0.28, "segregation_energy_eV": -1.88}, "change_in_work_of_separation_eV_per_guest": {"r²SCAN": -1.06, "PBEsol": -1.1, "RPBE": -0.96}, "at_this_coverage": {"r²SCAN": {"J_m2": -0.24, "percent_of_the_clean_work": -7.2}}, "agreement": "The methods agree on the sign. In r²SCAN, PBEsol and RPBE it lowers the work of this parting, which isn't the easiest. They span 0.14 eV, or 13% of the largest."}, "with_the_guest_on_the_face_of_the_other_material": {"form": "added, 1.2 Å beyond the outermost plane of the face of Ru", "r²SCAN": {"guest_to_neighbours_A": {"Ru": [1.98, 1.98, 1.98]}, "largest_move_of_the_host_A": 0.11, "guest_Bader_charge_e": -0.9, "change_in_work_function_eV": 0.09, "segregation_energy_eV": -3.0}, "change_in_work_of_separation_eV_per_guest": {"r²SCAN": -2.18, "PBEsol": -2.33, "RPBE": -2.14}, "at_this_coverage": {"r²SCAN": {"J_m2": -0.49, "percent_of_the_clean_work": -14.8}}, "agreement": "The methods agree on the sign. In r²SCAN, PBEsol and RPBE it lowers the work of separation of the interface. They span 0.19 eV, or 8% of the largest."}, "notes_on_the_results": {"doubts": ["The clean Cu parts more easily within itself, so this isn't where the joint would break, and its own atoms may also gain by staying on the other face."]}}, "structure": {"about": "The lowest form at the interface, relaxed in r²SCAN, in Å, from the guest outwards. The interface is normal to z.", "cell": [[8.849, 2.189, 0.0], [-6.32, 6.568, 0.0], [0.0, 0.0, 23.36]], "atoms": "O 0.00 0.00 0.00; Cu 0.02 -1.46 -1.37; Ru -1.08 1.13 1.25; Ru 1.58 0.33 1.22; Ru -0.44 -1.58 1.20; Cu 1.27 1.02 -1.27; Cu -1.50 0.87 -1.27; Cu 2.53 -1.25 -1.07; Cu -2.54 -1.44 -1.13; Cu -0.16 3.06 -1.07; Ru 0.91 2.90 1.23; Ru -2.98 -0.74 1.23; Ru 2.14 -2.28 1.23; Ru 0.03 -0.04 3.37; Cu 1.22 -0.53 -3.24; Cu -1.35 -0.59 -3.24; Cu -0.11 1.63 -3.21; Cu 1.27 -3.52 -1.04; Cu -1.25 -3.55 -1.07; Cu 3.76 0.86 -1.04; Cu 2.45 3.10 -1.02; Cu -3.91 0.77 -1.05; Ru -1.63 3.62 1.24; Ru -3.55 1.81 1.23; Cu -2.66 3.04 -1.04; Ru 3.40 2.15 1.22; Ru 4.01 -0.41 1.24; Ru -2.51 0.70 3.33; Ru -0.61 2.52 3.35; Ru 1.92 1.77 3.34; Ru -1.88 -1.86 3.32; Ru 0.65 -2.59 3.32; Ru 2.55 -0.77 3.34; Cu -0.09 -2.83 -3.25; Cu 2.51 1.65 -3.20; Cu -2.67 1.66 -3.20; Cu 2.42 -2.72 -3.13; Cu 3.74 -0.55 -3.13; Cu -2.60 -2.80 -3.16; Cu -3.84 -0.57 -3.15; Cu 1.17 3.77 -3.13; Cu -0.10 0.19 -5.27; Cu 5.02 -1.35 -1.01; Ru -3.14 3.25 3.37; Ru 1.28 4.34 3.37; Ru 4.44 1.05 3.37; Ru -1.03 1.04 5.49; Ru -0.40 -1.50 5.48; Ru 1.50 0.32 5.51; Cu 1.15 -2.00 -5.25; Cu 2.45 0.20 -5.25; Cu -1.38 -2.01 -5.26; Cu 1.17 2.37 -5.24; Cu -2.63 0.21 -5.25; Cu -1.38 2.39 -5.23; Ru -5.04 1.42 3.34; Cu -5.14 1.62 -3.13; Ru -2.92 -0.78 5.50; Ru 5.07 -1.50 3.36; Ru 0.87 2.87 5.52; Ru 2.12 -2.23 5.53; Cu 4.94 -2.76 -3.13; Cu 3.68 -1.99 -5.19; Ru -6.12 2.50 1.22; Ru 6.53 -1.12 1.23; Ru -3.56 1.77 5.50; Ru -1.66 3.59 5.52; Ru 3.40 2.14 5.50; Ru 4.03 -0.41 5.51; Cu -3.92 2.41 -5.22; Cu 4.97 0.19 -5.21; Cu -5.14 0.20 -5.23; Cu -0.13 -1.24 -7.30; Cu 1.15 0.95 -7.30; Cu -1.39 0.96 -7.30; Ru 0.03 -0.02 7.61; Cu 2.40 -1.24 -7.28; Cu -2.66 -1.23 -7.29; Cu -0.12 3.13 -7.28; Ru -0.63 2.48 7.61; Ru -2.53 0.66 7.61; Ru -1.84 -1.89 7.61; Ru 0.65 -2.57 7.61; Ru 2.58 -0.74 7.60; Ru 1.95 1.79 7.63; Cu 1.12 -3.43 -7.29; Cu -1.40 -3.44 -7.29; Cu 3.68 0.96 -7.28; Cu 2.41 3.13 -7.30; Cu -3.92 0.97 -7.29; Cu 6.21 -2.02 -5.21; Cu -2.66 3.15 -7.27; Ru -6.09 2.52 5.50; Cu -6.44 2.35 -5.24; Ru 6.56 -1.14 5.50; Ru 1.29 4.30 7.63; Ru -4.36 -1.16 7.61; Ru -3.18 3.23 7.60; Cu 4.93 -1.24 -7.26; Ru -5.05 1.42 7.63; Ru 5.11 -1.55 7.60; Cu 1.12 -0.49 -9.34; Cu -1.41 -0.48 -9.35; Cu -0.13 1.70 -9.35; Cu -0.17 -2.68 -9.35; Cu 2.40 1.71 -9.36; Cu -2.66 1.72 -9.34; Cu -0.20 -1.22 9.86; Cu 2.37 -2.67 -9.32; Cu 1.04 0.99 9.88; Cu -1.38 1.07 9.86; Cu 3.65 -0.47 -9.31; Cu -2.69 -2.66 -9.33; Cu -3.93 -0.45 -9.34; Cu 1.11 3.89 -9.36; Cu -2.77 -1.10 9.86; Cu 2.29 -1.27 10.00; Cu -0.12 3.35 9.90; Cu -1.47 -3.27 9.88; Cu 3.47 1.04 9.90; Cu 1.15 -3.45 9.90; Cu 2.34 3.23 9.84; Cu -3.91 1.03 9.88; Cu -2.58 3.25 10.00; Cu -5.21 1.72 -9.36; Cu 4.92 -2.67 -9.31; Cu 4.79 -1.04 10.00; Cu -0.16 0.25 -11.42; Cu 1.06 -1.95 -11.37; Cu 2.35 0.26 -11.39; Cu -1.46 -1.90 -11.41; Cu -1.38 2.46 -11.38; Cu -2.67 0.30 -11.42; Cu 1.12 2.46 -11.43; Cu 3.63 -1.91 -11.33; Cu -0.19 -4.11 -11.43; Cu -3.94 2.47 -11.39; Cu 4.88 0.33 -11.37; Cu -5.22 0.30 -11.43; Cu 6.15 -1.89 -11.38"}, "run_times": ["relaxations with the learned potential PET-MAD, which propose the guest's sites, 3 runs (108 to 139 atoms): 90 to 417 s each on 16 vCPUs (AMD EPYC, Intel Xeon).", "r²SCAN relaxation, 4 runs (108 to 109 atoms): 102 to 119 s each on 8 vCPUs (AMD EPYC).", "r²SCAN single point, with a search for lower electronic states, in the DFT code, 10 runs (108 to 140 atoms): 39 to 133 s each on one H200.", "PBEsol stresses of the perfect crystal, for its lattice, in the DFT code (1 atoms): 4 s on 16 vCPUs (AMD EPYC).", "PBEsol single point, with a search for lower electronic states, in the DFT code, 7 runs (108 to 140 atoms): 24 to 43 s each on one H200.", "RPBE stresses of the perfect crystal, for its lattice, in the DFT code (1 atoms): 5 s on 16 vCPUs (AMD EPYC).", "RPBE single point, with a search for lower electronic states, in the DFT code, 7 runs (108 to 140 atoms): 30 to 53 s each on one H200.", "r²SCAN relaxation, 15 runs (139 to 140 atoms): 11 to 25 s each on one H200.", "r²SCAN single point, with a search for lower electronic states, in the DFT code, 3 runs (139 to 140 atoms): 1,529 to 2,016 s each on 16 vCPUs (AMD EPYC, Intel Xeon)."]}